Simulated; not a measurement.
{"formula": "Ba2CoF6", "space_group": "I4/mmm", "property": "altermagnetism and spin splitting", "method": {"name": "r²SCAN+U (U = 2.3 eV on Co)", "program": "dft", "known_error": "Its classing of a given order agreed with a second analysis for all 137 antiferromagnets in our tests, so it is as sure as the calculated order and structure."}, "notes": ["In the calculated order, spins are opposed in all of the Co–Co pairs at 4.12 Å and in none at 5.82 Å. The real crystal's pattern can be another.", "The remaining notes are on the crystal's structure and ground state.", "In our tests on five chlorides and bromides, the gap in r²SCAN with a U was up to 1.5 eV too narrow. We have tested no fluoride, whose gap may be several eV too narrow.", "r²SCAN+U can choose the wrong magnetic order, or give one to a crystal that really has none."], "values": {"is_altermagnet": false, "largest_spin_moment_within_a_sphere_μB": 2.59}, "structure": {"cell": {"a": 4.116, "c": 16.069}, "sites": [["Ba", "4e", 0, 0, 0.3491], ["Co", "2a", 0, 0, 0], ["F", "4c", 0, 0.5, 0], ["F", "4d", 0, 0.5, 0.25], ["F", "4e", 0, 0, 0.1221]], "relaxed_in": "r²SCAN+U (U = 2.3 eV on Co)", "starting_structure": "a calculated one from the Materials Project"}, "ground_state": {"method": "r²SCAN+U", "program": "dft", "energy_above_hull_meV_per_atom": 7, "magnetic_order": "antiferromagnetic"}, "notes_on_the_results": {"notes": ["It isn't an altermagnet, since a translation takes one spin's atoms to the other's, which makes the two spins' bands the same at every k-point. None of the orders that were searched is one.", "The remaining notes are on the crystal's structure and ground state.", "Another structure of this formula, one built by analogy with a form of Ba₂CuF₆, in space group Cmce, lies 5 meV per atom below the crystal."]}}